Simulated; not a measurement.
{"formula": "Mg2Co2Ga", "space_group": "P4/mbm", "property": "magnetic ground state among collinear orders", "method": {"name": "r²SCAN", "program": "dft", "known_error": "On metals of V to Ni other than oxides and halides in our tests, it told rightly whether a magnet has a net moment or is an antiferromagnet in 82 of 96, made strong magnets' net moments 14% too large on average, and gave moments to 13 of 22 that have no magnetic order. Its competing phases and elements may have used any of our builds. Put on one zero, their energies agreed within 0.13 meV per atom in nine of ten, but about one magnetic run in fifty ended in another state."}, "notes": ["The moments are spins alone, and a site's is that within a sphere whose radius is about 0.4 of its atom's shortest bond.", "r²SCAN puts the magnetic metals Cr, Fe and Co too low in energy beside many of their compounds, so one that has been made can seem unstable, most of all where that element is among its competing phases.", "Plain r²SCAN's moments in the antiferromagnetic metals that we tested were about right where the measured ones are large, but 1 to 2 μB too high where those are about 2 μB or less. Plain r²SCAN also gives moments, small or large, to many metals that have no magnetic order."], "caution": "Some of these results are doubtful; see the notes after them.", "structure": {"cell": {"a": 6.017, "c": 4.173}, "sites": [["Mg", "4g", 0.1702, 0.6702, 0], ["Co", "4h", 0.3698, 0.8698, 0.5], ["Ga", "2b", 0, 0, 0.5]], "relaxed_in": "r²SCAN", "starting_structure": "a calculated one from the Open Quantum Materials Database"}, "values": {"magnetic_order": "antiferromagnetic", "kind_of_order_is_decided_in_this_method": true, "net_moment_μB_per_formula_unit": 0.0, "site_moments_μB": {"Co": [1.41, -1.41]}, "list_of_orders": [{"order": "the ground state's order (spins opposed in none of the Co–Co pairs at 2.19 Å, all at 3.33 Å and all at 4.19 Å)", "energy_meV_per_magnetic_atom": -204}, {"order": "spins opposed in none of the Co–Co pairs at 2.19 Å, all at 3.33 Å and none at 4.19 Å", "energy_meV_per_magnetic_atom": -95}, {"order": "spins opposed in none of the Co–Co pairs at 2.19 Å, half at 3.33 Å and all at 4.19 Å (1.1 μB on Co)", "energy_meV_per_magnetic_atom": -71}, {"order": "spins opposed in none of the Co–Co pairs at 2.19 Å, half at 3.33 Å and none at 4.19 Å (0.8 μB on Co)", "energy_meV_per_magnetic_atom": -29}, {"order": "spins opposed in all of the Co–Co pairs at 2.19 Å, half at 3.33 Å and none at 4.19 Å (0.3 μB on Co)", "energy_meV_per_magnetic_atom": -21}, {"order": "parallel spins (1.1 μB on Co)", "energy_meV_per_magnetic_atom": 0}]}, "ground_state": {"method": "r²SCAN", "program": "dft", "energy_above_hull_meV_per_atom": 77}, "notes_on_the_results": {"notes": ["By their coarse meshes of k-points, the list's energies can be several meV off.", "Spins are parallel out to 2.22 Å, and opposed in all of the Co–Co pairs at 3.34 Å and in all at 4.17 Å.", "This is the lowest state found from 12 collinear starts. The list's distances and energies, per Co, are from rougher runs with fewer k-points, on the structure relaxed from parallel spins. With the two compared states relaxed and with the full k-points, this state lies 205 meV per Co below parallel spins. The list leaves out further states, from −21 up."]}}